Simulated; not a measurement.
{"formula": "Ra2UZrO6", "space_group": "Fm-3m", "property": "altermagnetism and spin splitting", "method": {"name": "r²SCAN+U (U = 1 eV on uranium)", "program": "dft", "known_error": "Its classing of a given order agreed with a second analysis for all 137 antiferromagnets in our tests, so it is as sure as the calculated order and structure."}, "notes": ["In the calculated order, spins are opposed in half of the U–U pairs at 6.18 Å and in all at 8.74 Å. The real crystal's pattern can be another.", "The values leave out spin–orbit coupling.", "The remaining notes are on the crystal's structure and ground state.", "Nearly all the compounds of Ra from which the hull is built are copies of like elements' compounds, so a missing competing phase is likelier than usual.", "The moments on uranium are the spins alone, without the orbital moment, which opposes the spin and is usually as large or larger. The real moments on uranium, and their order, may be quite different, or they may vanish.", "In our tests on UO₂, CeO₂ and CeF₃, the gap in r²SCAN+U was about 1 to 3 eV too narrow (against the measured gaps in Chen and Kaltsoyannis, J. Phys. Chem. C 126, 11426, 2022; Lukens et al., Chemical Science, 2023; and Itoh et al., Journal of Luminescence, 2009).", "With spin–orbit coupling a gap in r²SCAN+U is usually too narrow, so it needn't be nearer the real one than the gap without.", "r²SCAN+U can choose the wrong magnetic order, or give one to a crystal that really has none."], "caution": "The crystal's structure or ground state is in some doubt; see the notes after the results.", "values": {"is_altermagnet": false, "largest_spin_moment_within_a_sphere_μB": 1.66}, "structure": {"cell": {"a": 8.736}, "sites": [["Ra", "8c", 0.25, 0.25, 0.25], ["U", "4a", 0, 0, 0], ["Zr", "4b", 0.5, 0.5, 0.5], ["O", "24e", 0.2581, 0, 0]], "relaxed_in": "r²SCAN+U (U = 1 eV on uranium)", "starting_structure": "a guess, made by putting other elements into another crystal's structure, with its cell estimated from like compounds, by learned potentials and a fit to DFT's volumes"}, "ground_state": {"method": "r²SCAN+U", "program": "dft", "energy_above_hull_meV_per_atom": 4, "magnetic_order": "antiferromagnetic"}, "notes_on_the_results": {"notes": ["It isn't an altermagnet, since a translation takes one spin's atoms to the other's, which makes the two spins' bands the same at every k-point. None of the orders that were searched is one.", "The remaining notes are on the crystal's structure and ground state.", "An order of the f orbitals strains the crystal by up to 0.5% and shifts atoms by up to 0.01 Å, which is averaged out in the structure that is given."]}}